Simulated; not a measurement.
{"formula": "PdRuF6", "space_group": "R-3", "property": "effective masses", "method": {"name": "r²SCAN without spin–orbit coupling or phonons, as the bare bands' conductivity masses, averaged over each edge's carriers at 300 K", "program": "The DFT code and BoltzTraP2 26.3.1", "known_error": "We have no test on magnets or on bands as narrow as its electrons' and holes', whose masses depend strongly on the functional, and whose real carriers often hop as small polarons."}, "notes": ["A carrier's mass is the harmonic mean over directions.", "The distance to the next band is the least at one k-point, among the states within 0.1 eV of the edge.", "The masses are averaged over magnetic domains.", "The moments are held in their order, which a real crystal may have lost at 300 K. Another order, even of nearly the same energy, can halve or double a heavy mass.", "The remaining notes are on the crystal's structure and ground state.", "r²SCAN can choose the wrong magnetic order, or give one to a crystal that really has none."], "caution": "Some of these results are doubtful; see the notes after them.", "structure": {"cell": {"a": 5.048, "c": 14.259}, "sites": [["Pd", "3a", 0, 0, 0], ["Ru", "3b", 0, 0, 0.5], ["F", "18f", -0.0066, 0.3052, 0.579]], "relaxed_in": "r²SCAN", "starting_structure": "a calculated one, made by putting other elements into a structure from the Materials Project or the Crystallography Open Database and relaxing it with the learned potential PET-OMat"}, "values": {"electron_mass_mₑ": 7.3, "electron_masses_by_direction_mₑ": {"in the ab plane": 6.2, "along c": 12}, "electron_density_of_states_mass_mₑ": 7.9, "effective_density_of_conduction_states_at_300_K_per_cm3": 5.6e+20, "distance_to_the_next_conduction_band_of_its_spin_eV": 0.02, "hole_mass_mₑ": 3.1, "hole_masses_by_direction_mₑ": {"in the ab plane": 3.4, "along c": 2.5}, "hole_density_of_states_mass_mₑ": 4.8, "effective_density_of_valence_states_at_300_K_per_cm3": 2.6e+20, "distance_to_the_next_valence_band_of_its_spin_eV": 0.67}, "ground_state": {"method": "r²SCAN", "program": "dft", "energy_above_hull_meV_per_atom": 0, "magnetic_order": "antiferromagnetic", "kind_of_order_is_decided_in_this_method": false}, "notes_on_the_results": {"notes": ["The gap of these bands, 0.50 eV, is well under HSE06's, 2.31, so their edges may be other states than the real ones, or have other shapes.", "The magnetic cell is twice as large as the crystal's primitive cell. That folds the bands, so the next band can be the same one, brought from another wavevector.", "The remaining notes are on the crystal's structure and ground state.", "The magnetic order is undecided, since the states that were compared may fill their orbitals differently.", "In its magnetic order, a distortion strains the crystal by up to 0.4% and shifts atoms by up to 0.02 Å, which is averaged out in the structure that is given.", "Without a U, the gap in r²SCAN of a compound with moments on an open d shell can be several times too narrow.", "The ground state leaves out spin–orbit coupling, which is strong on Ru, and can change or remove the moments, and with them the order and any gap."]}, "run_times": {"this_property": ["r²SCAN single point with band energies, 5 runs (16 atoms, 216 k-points, spin-polarised): from 30 s (bands at 132 k-points) to 48 s (bands at 320 k-points) on 16 vCPUs (AMD EPYC), summing to 3.4 min.", "BoltzTraP2, band interpolation and Boltzmann transport (16 atoms, 8 bands, 656 irreducible k-points): 14 s on 4 vCPUs (AMD EPYC).", "Together these used 55 vCPU-minutes."]}}